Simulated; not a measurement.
{"formula": "ScHfTi2Sb2", "space_group": "I4mm", "property": "magnetic moments under pressure", "method": {"name": "r²SCAN, from cells of slightly less and more volume with the shape and atoms relaxed, at 0 K", "program": "dft", "known_error": "In our tests of r²SCAN on three strongly magnetic metals, the net moment's fall with pressure was within 12% of the measured one in two of them, but three times too small in YFe₂, and in 29 crystals whose d ln m/d ln V was 1 or more, another meta-GGA found no magnetic order in half, and typically differed by a factor of two in the rest."}, "notes": ["The values leave out spin–orbit coupling.", "The remaining notes are on the crystal's structure and ground state.", "r²SCAN can give a metal moments that are too large, or that the real one lacks, and can choose the wrong order."], "caution": "The crystal's structure or ground state is in some doubt; see the notes after the results.", "structure": {"cell": {"a": 4.02, "c": 15.302}, "sites": [["Sc", "2a", 0, 0, 0], ["Hf", "2a", 0, 0, 0.3491], ["Ti", "4b", 0, 0.5, 0.1769], ["Sb", "2a", 0, 0, 0.5415], ["Sb", "2a", 0, 0, 0.8105]], "relaxed_in": "r²SCAN", "starting_structure": "a calculated one, made by putting other elements into a structure from the Materials Project or the Crystallography Open Database and relaxing it with the learned potential PET-OMat"}, "values": {"log_moment_slope_with_log_volume": 1.58, "hydrostatic_bulk_modulus_GPa": 107}, "ground_state": {"method": "r²SCAN", "program": "dft", "energy_above_hull_meV_per_atom": 6, "magnetic_order": "antiferromagnetic"}, "notes_on_the_results": {"notes": ["With 2% less and more volume (steps of 0.02 in ln V), and the shape and atoms relaxed, in the same magnetic order, the pressure changes by +2.24 and −2.05 GPa, which is a bulk modulus of 107 GPa. Each 1% of volume changes a by 0.39% and c by 0.22%.", "The integral of the spin density's size, which is 0.35 μB per atom, changes by −3.07% when squeezed and by +3.26% when stretched, so d ln m/d ln V is 1.58.", "The remaining notes are on the crystal's structure and ground state.", "In its magnetic order, a distortion shifts atoms by up to 0.02 Å, which is averaged out in the structure that is given."]}, "run_times": {"this_property": ["r²SCAN relaxation in a fixed cell, 6 runs (24 atoms, 288 k-points, spin-polarised): from 4.3 min (5 steps) to 5.3 min (4 steps) on 16 vCPUs (AMD EPYC), summing to 28 min."]}}